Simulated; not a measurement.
{"formula": "Ga8SbAs7", "space_group": "F-43m", "property": "point defect", "of": {"defect": "O on Sb's site"}, "method": {"name": "r²SCAN supercell at one k-point, searched from several starting structures in PBEsol, corrected for its size, and set against HSE06's band edges, with the energies of the states that are stable or nearly so from a larger supercell of 128 atoms", "program": "VASP 6.6.1, with our DFT code for the band edges and the permittivity, and pydefect 0.10.1 for the correction", "known_error": "Twenty donors' levels were 0.15 eV from measured ones on average, but the seven deeper than 0.1 eV were 0.4 off and the worst 1.4; formation energies were 0.5 eV off for Schottky and Frenkel pairs, nearly all in halides, and a like calculation of neutral oxygen vacancies was 0.8 eV off; those tests had no larger supercell."}, "notes": ["Charges from +1 to −1 were calculated, in a supercell of 64 atoms whose images lie 11.5 Å apart. There, at one mean-value k-point, away from Γ, VASP relaxed eight defect structures with PBEsol, and then, with r²SCAN, the best at each charge that the defect held. A relaxation stops, often at its first step in the second functional, once it is predicted to gain under 4 meV more in the first or 8 meV in the second, and that gain is counted. One that runs out of steps may have up to 50 meV left. The size correction (after Kumagai and Oba) uses a static permittivity of 13.2, from our DFT code's perturbation theory with r²SCAN. That functional gives this crystal a direct gap of only 0.55 eV, so the permittivity is a rough one, from a coarse k-mesh that avoids the points of high symmetry.", "O₂ is taken as no richer than at 1000 K and 1 bar, and all else is at 0 K.", "Only the nearest neighbours are listed, so longer bonds may be left out.", "The remaining notes are on the crystal's structure and ground state.", "With spin–orbit coupling a gap in r²SCAN is usually too narrow, so it needn't be nearer the real one than the gap without."], "caution": "Some of these results are doubtful; see the notes after them.", "structure": {"cell": {"a": 11.455}, "sites": [["Ga", "16e", 0.1295, 0.1295, 0.1295], ["Ga", "16e", 0.6247, 0.6247, 0.6247], ["Sb", "4a", 0, 0, 0], ["As", "4b", 0.5, 0.5, 0.5], ["As", "24g", 0.0001, 0.25, 0.25]], "relaxed_in": "r²SCAN", "starting_structure": "an ordered model of a disordered alloy, made by putting other elements into a structure from the Materials Project or the Crystallography Open Database and relaxing it with the learned potential PET-OMat"}, "values": {"host_band_gap_eV": 0.91, "stable_charges": null, "transition_levels": [{"charges": "+1/-1", "above_valence_band_eV": null, "below_conduction_band_eV": null}], "formation_energy_with_fermi_level_at_valence_band_top_eV": {"+1": 1.38, "-1": 2.66}, "formation_energy_with_fermi_level_in_mid_gap_eV": 1.83, "growth_for_these_energies": {"favours_the_defect": "most", "chemical_potentials_from_elements_at_0_K_eV": {"O": -3.54, "Sb": -0.47}, "in_equilibrium_with": ["the phases into which the crystal would decompose, in its place", "solid GaAs from the Materials Project", "solid GaO from our own calculations"]}}, "ground_state": {"method": "r²SCAN", "program": "our DFT code", "energy_above_hull_meV_per_atom": 18, "magnetic_order": "none"}, "notes_on_the_results": {"notes": ["Aligned by the mean electrostatic potential, HSE06's valence-band top lies 0.16 eV below r²SCAN's, and its conduction-band bottom 0.23 eV above r²SCAN's, whose gap is 0.53 eV with the supercell's settings. These values leave out spin–orbit coupling, which narrows the ground state's gap by 0.14 eV. Unless it is said below, a deep level stays put while those edges move, so its depth changes by that edge's shift.", "With r²SCAN, VASP also relaxed the states that are stable or nearly so in a larger supercell, of 128 atoms whose images lie 16.2 Å apart, and corrected them likewise. That changed their energies by +0.03 eV at +1, −0.01 eV at 0 and −0.23 eV at −1. The results include those changes, while the structures, the relaxation that follows a capture and any other state's energy are the first cell's. Counting from the valence-band top, the first cell alone gave (+1/−1) at 0.78 eV. Not all of that is settled. A still larger cell might move (+1/−1) by up to as much again, either way.", "At a charge of +1, it has 4 Ga at 2.16 to 2.22 Å, where Sb had 4 Ga at 2.57 Å. At a charge of −1, it has 3 Ga at 1.93 to 2.08 Å, where Sb had 4 Ga at 2.57 Å (of which 1 Ga is now 2.99 Å away), and lies 0.8 Å off the site, and one Ga atom has moved 1.1 Å towards the defect's site.", "These energies put the crystal 18 meV per atom above its competing phases of other formulas, which is within the functional's error, so it is taken as level with them, which narrows the chemical potentials' range or fixes them.", "No figures are given for its capture of an electron at a charge of 0, since the larger supercell changed the energies of the two charges very unequally, but the atoms' relaxation between them was calculated only in the smaller one.", "At a charge of −1 the extra electrons spread widely from each of the search's usual starting structures that settled in PBEsol, whose conduction band lies too low. So three distorted starting structures were relaxed again at a k-point where that band lies 0.85 eV higher. The lowest structure that kept those electrons localised was relaxed in r²SCAN at the usual k-point, and kept them there too.", "This method gives each carrier all of its band edge's move from r²SCAN to HSE06, or none of it, though a carrier may really take a part. Carriers that several atoms near the defect share, or that spread widely only in the larger supercell, are given none, which may leave the calculated state too low at a charge of +1. Carriers in a wide orbital are given all of it, which raises the calculated state by 0.2 eV at a charge of 0, and may be too much. So the energy at a charge of 0 turns on that, and isn't settled. That leaves the list of stable charges and the level (+1/−1) unsettled.", "These numbers aren't settled, and are only for information. The charges that came out stable are +1 and −1. With the Fermi level at the valence-band top, the formation energy came out at 2.27 eV at a charge of 0. Counted from the valence-band top, the runs put the level (+1/−1) at 0.64 eV.", "The remaining notes are on the crystal's structure and ground state.", "Without spin–orbit coupling, a narrow gap in r²SCAN of a compound of Sb, Te, Hg or Tl can be too wide as well as too narrow."]}, "run_times": {"this_property": ["Our DFT code, r²SCAN single point (16 atoms, 3×3×3 k-mesh): 9 s on 4 vCPUs (Intel Xeon Platinum 8488C).", "Our DFT code, HSE06 single point (16 atoms, 4×4×4 k-mesh): 40 s on 16 vCPUs (AMD EPYC).", "Our DFT code, r²SCAN single point with band energies (16 atoms, 4×4×4 k-mesh, bands at 4 k-points): 15 s on 4 vCPUs (Intel Xeon 6975P-C).", "Our DFT code, r²SCAN DFPT permittivity and Born charges with their ground state (16 atoms, 3×3×3 k-mesh): 7.4 min on 4 vCPUs (Intel Xeon Platinum 8175M).", "Our DFT code, r²SCAN DFPT Γ-point phonons with their ground state (16 atoms, 3×3×3 k-mesh): 15 min on 16 vCPUs (AMD EPYC).", "pydefect, finite-size charge corrections, 12 runs: 2 to 3 s each on 4 vCPUs (AMD EPYC), summing to 28 s.", "Its runs, timed or not, include those on the perfect crystal, and any on an element, but not those behind its hull of competing phases."]}}